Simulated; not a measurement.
{"material": "amorphous SiO₂/largely crystalline HfO₂ with an oxide layer of 50% Al and 50% Sn", "family": "dipole layers between amorphous silica and largely crystalline hafnia", "design": {"dopant": "Al", "codopant": "Sn", "share": 50}, "added_cations_1e14_per_cm2": {"Al": 3.63, "Sn": 3.63}, "method": "Learned potentials made this structure. NEP89 quenched the two films, and PET-MAD relaxed them, and then, with every mass set to 25 u, melted the middle of the stack at 5000 K, held it at 3200 K for 4.5 ps, cooled it to 1400 K in 9 ps and then to 100 K, and relaxed it. r²SCAN at 500 eV (PAW, Γ point, dipole correction) then relaxed it for up to 12 steps, towards 0.12 eV/Å. Atoms tagged 0 stayed where the potentials put them, and those tagged 2 moved as one body. The undoped stacks' and crystalline oxides' values were calculated beforehand in the DFT code, with the same PAW files. A threshold shift is the vacuum step of a blank, which is the same stack with a layer of HfO₂, less this stack's.", "check_against_measurements": "This method missed its check: for six elements, differences between mean shifts were 0.32 V off, where 0.25 was allowed and predicting no change gives 0.44. That supports a large change's direction, and not its size. The other quantities are unchecked. Measured with Al alone, in other stacks: +40 mV for each 10¹⁴/cm² (Suarez-Segovia et al., IEEE Electron Device Letters), and +0.12 V for 0.56 nm of its oxide (Zheng et al., IEEE Transactions on Electron Devices, 2022). No measured shift was compared for Sn.", "limits": "There is no silicon channel, gate metal or fixed charge, and the layer was put at the interface by hand. The potentials have no explicit long-range electrostatics. PET-MAD's energies favour large dipoles more than r²SCAN's do, so it probably exaggerates differences between layers. The slab's free faces can set its gap. The melt's height is fixed by an assumed volume for each oxide, which the added thickness mostly repeats.", "note": "This is one small glass. Its step scatters from glass to glass by 0.6 to 1.2 V, depending on the layer, so only the mean of many is a prediction. A state's shares are as the DFT code divides it among the atoms, and another division would give other shares.", "zero_of_the_shifts": "The blank only adds HfO₂ to HfO₂, which should shift nothing, yet its vacuum step lies 0.26 ± 0.05 V from that of the stack with no layer, for an unknown cause. So the zero of these shifts is unsure by about that much, and those from the blank were mostly more negative than the measured ones.", "threshold_shift_of_all_cells_V": {"mean": 0.034, "standard_error": 0.079, "cells": 118, "mean_from_the_stack_with_no_layer": 0.298}, "r2SCAN": {"vacuum_step_hafnia_less_silica_eV": -2.606, "slab_gap_eV": 3.161, "highest_filled_state_shares": {"O": 0.95, "Si": 0.04, "Hf": 0.0, "Al": 0.01, "Sn": 0.0}, "lowest_empty_state_shares": {"O": 0.57, "Si": 0.02, "Hf": 0.11, "Al": 0.01, "Sn": 0.28}, "threshold_shift_V": 1.504, "largest_force_left_eV_per_angstrom": 0.048, "dopants": {"Al": {"effective_coordination_number": 4.16, "oxygen_bond_angstrom": 1.797, "share_of_its_oxygens_on_Si": 0.31, "share_of_its_oxygens_on_Hf": 0.62}, "Sn": {"effective_coordination_number": 4.76, "oxygen_bond_angstrom": 2.016, "share_of_its_oxygens_on_Si": 0.33, "share_of_its_oxygens_on_Hf": 0.67}}, "Si_O_Si_bridges": 41, "oxygens_on_one_Si": 14, "O_O_bonds": 0}, "structure_from_the_learned_potentials": {"cell_angstrom": [10.5, 10.5, 29.0], "elements": "O Si O Si O O Si Si O Si O Si O O O O Si O O O O Si Si O O O Si O O O O O Si O O O O Si O O O O Si O O Si Si Si O O O Si O O Si O O O O O O Si Si O O O O O Si Si Si Si O O O O O Hf O Hf O Hf O O O O Hf O O O Hf O O O Hf Hf O O O O O Hf O O O Hf O O O O O Hf Hf Hf Hf Hf Hf O O Hf O O O O Hf Hf O Hf O O Hf O Hf O O O O Hf Hf Hf O O O O O O O O Al Al O O O O O O Al Sn O Sn O O Sn Sn Al O", "tags": "1100011110000011101010000110011010101000100101000000110010011111111111001212111211112212122112111112212212221221121221222122121222221111221212111111111111111111111111", "positions_angstrom": [[2.474, 10.19, 13.599], [7.337, 0.416, 12.895], [5.775, 4.204, 5.642], [0.482, 7.724, 6.285], [7.397, 4.171, 7.652], [2.905, 3.52, 9.963], [5.97, 0.897, 10.272], [3.727, 6.793, 16.088], [7.48, 9.348, 13.32], [7.151, 4.893, 6.205], [1.87, 5.605, 8.52], [2.647, 4.184, 8.531], [4.549, 8.046, 6.543], [10.038, 4.964, 7.516], [6.623, 2.3, 9.683], [5.581, 6.124, 11.167], [5.828, 7.108, 9.98], [0.224, 9.252, 5.74], [7.359, 7.741, 9.908], [6.677, 8.81, 7.656], [6.047, 0.745, 11.908], [1.114, 0.074, 6.193], [10.056, 5.0, 5.885], [2.691, 8.866, 8.446], [0.391, 0.531, 7.561], [2.402, 4.113, 12.353], [3.442, 3.239, 11.469], [0.072, 7.45, 7.86], [1.223, 1.496, 5.412], [10.042, 5.887, 9.965], [0.688, 0.338, 11.964], [8.544, 4.627, 5.381], [3.682, 9.447, 9.699], [0.797, 4.043, 5.405], [3.07, 1.659, 11.854], [3.434, 2.932, 5.696], [7.049, 10.31, 9.845], [5.918, 7.465, 7.174], [4.088, 4.281, 7.795], [10.306, 6.548, 5.403], [4.971, 5.672, 16.126], [8.363, 1.619, 7.746], [0.286, 5.98, 8.541], [0.09, 2.786, 12.039], [2.669, 10.062, 6.246], [0.862, 4.004, 12.805], [9.507, 0.617, 8.369], [7.537, 9.067, 9.001], [5.611, 6.534, 8.466], [2.092, 7.518, 6.233], [8.942, 9.605, 8.473], [4.738, 3.371, 6.599], [8.667, 0.962, 12.155], [9.892, 1.26, 9.843], [7.131, 2.637, 8.136], [1.788, 3.089, 7.658], [0.975, 3.97, 14.446], [5.706, 2.26, 7.369], [6.842, 6.506, 6.237], [3.895, 3.859, 14.695], [4.528, 0.387, 9.617], [10.044, 1.377, 11.451], [5.36, 4.467, 15.024], [3.976, 7.729, 14.781], [4.986, 3.535, 11.7], [4.781, 8.351, 10.077], [7.993, 4.908, 11.533], [2.716, 9.636, 10.982], [2.293, 0.269, 12.03], [9.316, 5.819, 11.445], [1.808, 2.898, 6.021], [3.081, 8.616, 6.881], [8.713, 0.353, 19.83], [1.938, 9.052, 23.615], [1.944, 0.256, 20.0], [5.438, 9.049, 23.611], [7.121, 1.359, 14.207], [0.17, 6.986, 19.466], [2.1, 9.54, 16.095], [3.689, 2.652, 23.177], [7.345, 3.181, 18.474], [3.721, 1.54, 19.408], [5.274, 2.805, 19.72], [3.877, 2.686, 17.562], [3.691, 4.122, 21.786], [7.19, 4.12, 21.796], [5.498, 4.203, 18.189], [1.947, 6.608, 23.56], [10.125, 9.581, 14.45], [0.188, 4.124, 21.799], [7.187, 2.647, 23.182], [10.466, 5.782, 17.842], [5.449, 0.177, 19.95], [8.937, 6.608, 23.567], [5.412, 9.406, 18.102], [1.849, 9.561, 18.185], [9.981, 2.836, 18.89], [5.369, 7.998, 19.605], [2.056, 2.742, 19.627], [1.942, 3.8, 23.607], [7.192, 1.395, 21.596], [2.805, 2.713, 15.793], [3.696, 6.65, 21.601], [0.18, 1.398, 21.601], [1.435, 3.628, 17.072], [5.441, 5.239, 22.084], [0.186, 9.37, 21.802], [7.191, 6.648, 21.605], [7.169, 5.666, 17.979], [3.687, 9.37, 21.795], [8.936, 3.799, 23.615], [8.854, 4.482, 18.244], [3.725, 6.737, 19.488], [3.689, 7.901, 23.188], [0.378, 5.406, 15.788], [0.188, 7.903, 23.195], [8.938, 5.24, 22.091], [3.657, 10.486, 18.056], [5.439, 1.356, 23.547], [7.188, 7.9, 23.191], [3.687, 1.395, 21.596], [7.302, 8.636, 18.0], [7.19, 9.367, 21.797], [5.44, 6.606, 23.561], [9.008, 9.694, 18.199], [0.186, 2.652, 23.185], [8.751, 0.711, 16.82], [5.439, 10.484, 22.078], [0.19, 6.65, 21.61], [8.936, 9.051, 23.619], [1.936, 10.487, 22.084], [5.436, 3.798, 23.608], [7.211, 7.016, 19.502], [3.967, 7.737, 17.471], [9.404, 3.87, 16.343], [8.964, 5.532, 19.983], [1.936, 1.36, 23.552], [8.936, 10.487, 22.085], [7.002, 1.572, 19.548], [1.941, 5.24, 22.085], [1.771, 5.48, 19.921], [8.934, 1.357, 23.558], [0.489, 0.633, 18.158], [5.509, 5.501, 19.923], [6.228, 4.886, 13.785], [8.971, 8.069, 19.769], [0.104, 8.518, 17.915], [2.062, 7.991, 19.475], [2.079, 4.218, 18.647], [6.264, 4.766, 12.006], [9.1, 7.351, 11.972], [6.312, 0.815, 17.79], [0.009, 5.306, 12.444], [4.14, 1.177, 15.246], [9.696, 6.73, 14.964], [3.604, 5.1, 18.318], [1.088, 10.291, 14.818], [6.158, 1.301, 15.866], [2.228, 6.196, 16.053], [3.862, 9.66, 15.081], [5.623, 9.713, 16.002], [1.096, 1.455, 15.457], [10.214, 2.083, 16.851], [9.053, 8.162, 13.72], [0.608, 1.653, 19.743], [6.068, 3.391, 16.115]]}, "structure_after_r2SCAN": {"cell_angstrom": [10.5, 10.5, 29.0], "elements": "O Si O Si O O Si Si O Si O Si O O O O Si O O O O Si Si O O O Si O O O O O Si O O O O Si O O O O Si O O Si Si Si O O O Si O O Si O O O O O O Si Si O O O O O Si Si Si Si O O O O O Hf O Hf O Hf O O O O Hf O O O Hf O O O Hf Hf O O O O O Hf O O O Hf O O O O O Hf Hf Hf Hf Hf Hf O O Hf O O O O Hf Hf O Hf O O Hf O Hf O O O O Hf Hf Hf O O O O O O O O Al Al O O O O O O Al Sn O Sn O O Sn Sn Al O", "tags": "1100011110000011101010000110011010101000100101000000110010011111111111001212111211112212122112111112212212221221121221222122121222221111221212111111111111111111111111", "positions_angstrom": [[2.277, 10.243, 13.503], [7.182, 0.509, 12.813], [5.775, 4.204, 5.642], [0.482, 7.724, 6.285], [7.397, 4.171, 7.652], [2.903, 3.487, 9.938], [5.92, 0.919, 10.19], [3.467, 6.915, 15.926], [7.271, 9.434, 13.23], [7.151, 4.893, 6.205], [1.87, 5.605, 8.52], [2.647, 4.184, 8.531], [4.549, 8.046, 6.543], [10.038, 4.964, 7.516], [6.612, 2.327, 9.678], [5.482, 6.191, 11.155], [5.776, 7.156, 9.964], [0.224, 9.252, 5.74], [7.321, 7.759, 9.923], [6.677, 8.81, 7.656], [5.907, 0.805, 11.824], [1.114, 0.074, 6.193], [10.056, 5.0, 5.885], [2.691, 8.866, 8.446], [0.391, 0.531, 7.561], [2.278, 4.237, 12.229], [3.375, 3.306, 11.466], [0.072, 7.45, 7.86], [1.223, 1.496, 5.412], [10.042, 5.88, 9.972], [0.565, 0.426, 11.937], [8.544, 4.627, 5.381], [3.65, 9.5, 9.663], [0.797, 4.043, 5.405], [2.957, 1.751, 11.899], [3.434, 2.932, 5.696], [7.012, 10.322, 9.818], [5.918, 7.465, 7.174], [4.088, 4.281, 7.795], [10.306, 6.548, 5.403], [4.694, 5.78, 15.999], [8.363, 1.619, 7.746], [0.286, 5.98, 8.541], [-0.039, 2.885, 11.968], [2.669, 10.062, 6.246], [0.76, 4.086, 12.718], [9.507, 0.617, 8.369], [7.537, 9.067, 9.001], [5.611, 6.534, 8.466], [2.092, 7.518, 6.233], [8.942, 9.605, 8.473], [4.738, 3.371, 6.599], [8.543, 1.051, 12.121], [9.842, 1.308, 9.822], [7.131, 2.637, 8.136], [1.788, 3.089, 7.658], [0.903, 4.001, 14.361], [5.706, 2.26, 7.369], [6.842, 6.506, 6.237], [3.706, 3.971, 14.529], [4.484, 0.434, 9.53], [9.922, 1.459, 11.416], [5.147, 4.595, 14.9], [3.742, 7.851, 14.635], [4.911, 3.602, 11.733], [4.747, 8.415, 10.072], [7.912, 5.018, 11.517], [2.648, 9.75, 10.913], [2.174, 0.358, 11.952], [9.246, 5.909, 11.41], [1.808, 2.898, 6.021], [3.081, 8.616, 6.881], [8.396, 0.521, 19.651], [1.612, 9.242, 23.42], [1.615, 0.432, 19.813], [5.112, 9.24, 23.416], [6.942, 1.469, 14.107], [-0.144, 7.151, 19.263], [1.841, 9.649, 15.953], [3.363, 2.843, 22.982], [7.046, 3.381, 18.346], [3.412, 1.718, 19.21], [4.96, 2.972, 19.547], [3.562, 2.852, 17.393], [3.365, 4.312, 21.592], [6.864, 4.311, 21.6], [5.186, 4.361, 18.011], [1.621, 6.799, 23.365], [9.873, 9.67, 14.38], [-0.138, 4.315, 21.604], [6.861, 2.838, 22.987], [10.174, 5.95, 17.626], [5.135, 0.355, 19.773], [8.611, 6.798, 23.372], [5.104, 9.57, 17.954], [1.529, 9.728, 18.012], [9.664, 3.007, 18.698], [5.055, 8.174, 19.453], [1.741, 2.913, 19.452], [1.616, 3.991, 23.412], [6.866, 1.586, 21.401], [2.515, 2.877, 15.588], [3.37, 6.84, 21.406], [-0.146, 1.589, 21.406], [1.136, 3.774, 16.905], [5.115, 5.43, 21.888], [-0.14, 9.561, 21.607], [6.865, 6.839, 21.41], [6.876, 5.845, 17.778], [3.361, 9.56, 21.6], [8.61, 3.99, 23.42], [8.552, 4.654, 18.022], [3.417, 6.911, 19.296], [3.363, 8.092, 22.993], [0.128, 5.512, 15.605], [-0.138, 8.094, 23.0], [8.612, 5.431, 21.896], [3.345, 10.629, 17.893], [5.113, 1.547, 23.352], [6.862, 8.091, 22.996], [3.361, 1.586, 21.401], [6.988, 8.802, 17.838], [6.864, 9.558, 21.602], [5.114, 6.796, 23.366], [8.688, 9.858, 18.028], [-0.14, 2.843, 22.99], [8.406, 0.9, 16.668], [5.113, 10.674, 21.883], [-0.136, 6.841, 21.415], [8.61, 9.242, 23.424], [1.61, 10.678, 21.889], [5.11, 3.988, 23.413], [6.9, 7.182, 19.304], [3.699, 7.863, 17.303], [9.129, 4.006, 16.121], [8.657, 5.7, 19.773], [1.61, 1.551, 23.357], [8.61, 10.678, 21.89], [6.695, 1.753, 19.362], [1.615, 5.431, 21.89], [1.436, 5.648, 19.729], [8.608, 1.548, 23.363], [0.167, 0.801, 17.972], [5.209, 5.681, 19.728], [6.105, 5.043, 13.744], [8.661, 8.239, 19.587], [-0.216, 8.694, 17.743], [1.753, 8.154, 19.281], [1.766, 4.38, 18.471], [6.181, 4.852, 11.98], [9.091, 7.474, 11.872], [5.973, 0.998, 17.632], [-0.121, 5.401, 12.499], [3.874, 1.315, 15.117], [9.382, 6.83, 14.872], [3.29, 5.258, 18.163], [0.847, 10.393, 14.658], [5.892, 1.443, 15.704], [1.968, 6.317, 15.871], [3.62, 9.776, 14.96], [5.378, 9.852, 15.858], [0.822, 1.55, 15.303], [9.916, 2.222, 16.648], [8.827, 8.255, 13.611], [0.287, 1.834, 19.55], [5.822, 3.515, 15.999]]}, "run_times": ["melt and quench of 2 cells with the learned potential PET-MAD, 64 runs (166 atoms): 2,218 to 4,771 s each on 4 vCPUs (AMD EPYC, Intel Xeon).", "r²SCAN relaxation, 128 runs (166 atoms): 93 to 1,556 s each on 16 vCPUs (AMD EPYC, Intel Xeon).", "HSE06 single point, 4 runs (166 atoms): 420 to 564 s each on 16 vCPUs (AMD EPYC)."]}